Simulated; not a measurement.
{"material": "amorphous Hf₀.₆Sm₀.₄O₁.₈ on GaN", "family": "amorphous insulators on GaN and silicon carbide", "design": {"channel": "GaN", "host": "Hf", "guest": "Sm", "share": 0.4, "nitrogen": 0}, "what": "one periodic stack of amorphous Hf₀.₆Sm₀.₄O₁.₈ and GaN(0001), with two interfaces", "formula": "Ga120Hf21Sm14H18N120O72", "method": "Quenched from the melt with the learned potential PET-MAD, and partly relaxed in r²SCAN (our DFT code) with the channel's inner planes held. The barriers use this stack's line-up, HSE06 edges for the channel, and dielectric-dependent PBE0 edges for the vibrating glass. The channel is two mirrored halves, whose backs are capped with hydrogen and face each other across a gap.", "check_against_measurements": {"summary": "Barriers for holes were compared with 18 photoemission values from three groups, mostly of simple oxides on GaN. A change of insulator within one group's values was 0.63 eV off, against 1.03 eV for predicting no change, but among the metal oxides alone it was hardly better than predicting no change. Barriers for electrons failed the same check (1.6 eV off, no better than no change), and oxynitrides, the interface's own dipole and the other properties are unchecked.", "properties": {"barrier for holes": {"bar": "missed, with an error in a change of 0.63 eV, where 0.5 was allowed and predicting no change gives 1.03", "least_change_taken_as_resolved": "0.65 eV"}}, "failed": {"barrier for electrons": "an error in a change of 1.63 eV, against a bar of 0.50 and 1.60 for predicting no change"}}, "caveats": ["The learned potential treated Sm as Y. DFT has Sm with its 4f shell in the core, so the edges leave out any 4f levels.", "The hybrid's gaps of these glasses can miss those of real films by about 2 eV either way. Silica's is 9.9 eV against a measured 8.9 (Afanas'ev and Stesmans, 2000), and MgO's barriers on GaN are 2.3 eV for holes and 0.1 for electrons, against a measured 1.2 and 2.8 (Supardan and colleagues, 2019)."], "caution": "Some of these results are doubtful; see the notes after them.", "against_photoemission": "This very pair wasn't compared. In the check's HfO₂ on GaN, the barrier for holes is 0.31 eV above the median of 2 series of measurements (whose values span 1.3 eV). This design may miss by another amount.", "quench_ps": 13.8, "barriers_ev": {"electrons": 1.506, "holes": 1.299}, "r2scan_gap_at_one_k_point_ev": 2.301, "largest_force_left_ev_angstrom": 0.155, "structure_from_learned_potential": {"lattice_angstrom": [[9.567, 5.524, 0.0], [-9.567, 5.524, 0.0], [0.0, 0.0, 44.709]], "sites_fractional": [["Ga", 0.0029, 0.5048, 0.6299], ["Ga", 0.1744, 0.8337, 0.6246], ["Ga", 0.003, 0.0048, 0.6255], ["Ga", 0.1737, 0.3369, 0.6273], ["Ga", 0.3378, 0.6662, 0.6286], ["Ga", 0.3372, 0.1661, 0.6273], ["Ga", 0.5047, 0.5033, 0.6283], ["Ga", 0.673, 0.8388, 0.6261], ["Ga", 0.5044, 0.9992, 0.6266], ["Ga", 0.6705, 0.3362, 0.63], ["Ga", 0.8416, 0.676, 0.6278], ["Ga", 0.8388, 0.1708, 0.628], ["N", 0.1697, 0.6632, 0.6131], ["N", 0.3396, 0.0032, 0.612], ["N", 0.1726, 0.1694, 0.613], ["N", 0.3391, 0.5024, 0.6129], ["N", 0.503, 0.8329, 0.6129], ["N", 0.5046, 0.3354, 0.6143], ["N", 0.672, 0.6699, 0.6136], ["N", 0.8371, 0.0055, 0.6119], ["N", 0.6722, 0.1716, 0.6141], ["N", 0.8356, 0.5032, 0.6147], ["N", 0.0068, 0.8385, 0.6124], ["N", 0.0048, 0.3386, 0.6142], ["Ga", 0.1669, 0.6649, 0.5696], ["Ga", 0.3345, 0.0009, 0.569], ["Ga", 0.1679, 0.1674, 0.5694], ["Ga", 0.3342, 0.5006, 0.5697], ["Ga", 0.4998, 0.8329, 0.5695], ["Ga", 0.5011, 0.3338, 0.5702], ["Ga", 0.6673, 0.6667, 0.5698], ["Ga", 0.8335, 0.001, 0.5689], ["Ga", 0.6677, 0.1679, 0.57], ["Ga", 0.8336, 0.5, 0.5704], ["Ga", 0.0004, 0.8336, 0.5691], ["Ga", 0.0007, 0.3344, 0.5702], ["N", 0.0, 0.5, 0.5552], ["N", 0.1667, 0.8333, 0.5552], ["N", 0.0, 0.0, 0.5552], ["N", 0.1667, 0.3333, 0.5552], ["N", 0.3333, 0.6667, 0.5552], ["N", 0.3333, 0.1667, 0.5552], ["N", 0.5, 0.5, 0.5552], ["N", 0.6667, 0.8333, 0.5552], ["N", 0.5, 0.0, 0.5552], ["N", 0.6667, 0.3333, 0.5552], ["N", 0.8333, 0.6667, 0.5552], ["N", 0.8333, 0.1667, 0.5552], ["Ga", 0.0, 0.5, 0.5114], ["Ga", 0.1667, 0.8333, 0.5114], ["Ga", 0.0, 0.0, 0.5114], ["Ga", 0.1667, 0.3333, 0.5114], ["Ga", 0.3333, 0.6667, 0.5114], ["Ga", 0.3333, 0.1667, 0.5114], ["Ga", 0.5, 0.5, 0.5114], ["Ga", 0.6667, 0.8333, 0.5114], ["Ga", 0.5, 0.0, 0.5114], ["Ga", 0.6667, 0.3333, 0.5114], ["Ga", 0.8333, 0.6667, 0.5114], ["Ga", 0.8333, 0.1667, 0.5114], ["N", 0.1667, 0.6667, 0.4971], ["N", 0.3333, 1.0, 0.4971], ["N", 0.1667, 0.1667, 0.4971], ["N", 0.3333, 0.5, 0.4971], ["N", 0.5, 0.8333, 0.4971], ["N", 0.5, 0.3333, 0.4971], ["N", 0.6667, 0.6667, 0.4971], ["N", 0.8333, 1.0, 0.4971], ["N", 0.6667, 0.1667, 0.4971], ["N", 0.8333, 0.5, 0.4971], ["N", 0.0, 0.8333, 0.4971], ["N", 1.0, 0.3333, 0.4971], ["Ga", 0.1667, 0.6667, 0.4533], ["Ga", 0.3333, 1.0, 0.4533], ["Ga", 0.1667, 0.1667, 0.4533], ["Ga", 0.3333, 0.5, 0.4533], ["Ga", 0.5, 0.8333, 0.4533], ["Ga", 0.5, 0.3333, 0.4533], ["Ga", 0.6667, 0.6667, 0.4533], ["Ga", 0.8333, 1.0, 0.4533], ["Ga", 0.6667, 0.1667, 0.4533], ["Ga", 0.8333, 0.5, 0.4533], ["Ga", 0.0, 0.8333, 0.4533], ["Ga", 1.0, 0.3333, 0.4533], ["N", 0.0, 0.5, 0.439], ["N", 0.1667, 0.8333, 0.439], ["N", 0.0, 0.0, 0.439], ["N", 0.1667, 0.3333, 0.439], ["N", 0.3333, 0.6667, 0.439], ["N", 0.3333, 0.1667, 0.439], ["N", 0.5, 0.5, 0.439], ["N", 0.6667, 0.8333, 0.439], ["N", 0.5, 0.0, 0.439], ["N", 0.6667, 0.3333, 0.439], ["N", 0.8333, 0.6667, 0.439], ["N", 0.8333, 0.1667, 0.439], ["Ga", 0.0, 0.5, 0.3952], ["Ga", 0.1667, 0.8333, 0.3952], ["Ga", 0.0, 0.0, 0.3952], ["Ga", 0.1667, 0.3333, 0.3952], ["Ga", 0.3333, 0.6667, 0.3952], ["Ga", 0.3333, 0.1667, 0.3952], ["Ga", 0.5, 0.5, 0.3952], ["Ga", 0.6667, 0.8333, 0.3952], ["Ga", 0.5, 0.0, 0.3952], ["Ga", 0.6667, 0.3333, 0.3952], ["Ga", 0.8333, 0.6667, 0.3952], ["Ga", 0.8333, 0.1667, 0.3952], ["N", 0.1667, 0.6667, 0.3809], ["N", 0.3333, 1.0, 0.3809], ["N", 0.1667, 0.1667, 0.3809], ["N", 0.3333, 0.5, 0.3809], ["N", 0.5, 0.8333, 0.3809], ["N", 0.5, 0.3333, 0.3809], ["N", 0.6667, 0.6667, 0.3809], ["N", 0.8333, 1.0, 0.3809], ["N", 0.6667, 0.1667, 0.3809], ["N", 0.8333, 0.5, 0.3809], ["N", 0.0, 0.8333, 0.3809], ["N", 1.0, 0.3333, 0.3809], ["H", 0.3333, 1.0, 0.3581], ["H", 0.1667, 0.1667, 0.3581], ["H", 0.3333, 0.5, 0.3581], ["H", 0.5, 0.8333, 0.3581], ["H", 0.6667, 0.6667, 0.3581], ["H", 0.6667, 0.1667, 0.3581], ["H", 0.8333, 0.5, 0.3581], ["H", 0.0, 0.8333, 0.3581], ["H", 1.0, 0.3333, 0.3581], ["Ga", 0.9925, 0.4987, 0.0002], ["Ga", 0.1661, 0.8303, 0.9998], ["Ga", 0.0004, 0.9998, 0.9984], ["Ga", 0.1671, 0.3321, 0.9985], ["Ga", 0.3261, 0.6629, 0.9995], ["Ga", 0.3313, 0.1694, 0.999], ["Ga", 0.5117, 0.5025, 0.0006], ["Ga", 0.6624, 0.8322, 0.999], ["Ga", 0.4994, 0.9966, 0.9983], ["Ga", 0.6589, 0.3231, 0.0008], ["Ga", 0.8328, 0.6669, 0.0094], ["Ga", 0.833, 0.1635, 0.0002], ["N", 0.1607, 0.6625, 0.0151], ["N", 0.3334, 0.0003, 0.0128], ["N", 0.1652, 0.1658, 0.0146], ["N", 0.3382, 0.5006, 0.0128], ["N", 0.4941, 0.8305, 0.0141], ["N", 0.4983, 0.3302, 0.0153], ["N", 0.6685, 0.6716, 0.0161], ["N", 0.8309, 0.9961, 0.0139], ["N", 0.6646, 0.1604, 0.0147], ["N", 0.8241, 0.4942, 0.0155], ["N", 0.0015, 0.8333, 0.0147], ["N", 0.9991, 0.3343, 0.0133], ["Ga", 0.1664, 0.6664, 0.0581], ["Ga", 0.3344, 0.0009, 0.0571], ["Ga", 0.1671, 0.167, 0.0576], ["Ga", 0.3336, 0.4999, 0.0571], ["Ga", 0.499, 0.8334, 0.0575], ["Ga", 0.4993, 0.3324, 0.0583], ["Ga", 0.6647, 0.6675, 0.0595], ["Ga", 0.8331, 0.9991, 0.0574], ["Ga", 0.6661, 0.1649, 0.058], ["Ga", 0.8323, 0.4972, 0.0594], ["Ga", 0.0029, 0.8362, 0.0589], ["Ga", 0.0004, 0.3333, 0.0575], ["N", 0.0, 0.5, 0.0724], ["N", 0.1667, 0.8333, 0.0724], ["N", 0.0, 0.0, 0.0724], ["N", 0.1667, 0.3333, 0.0724], ["N", 0.3333, 0.6667, 0.0724], ["N", 0.3333, 0.1667, 0.0724], ["N", 0.5, 0.5, 0.0724], ["N", 0.6667, 0.8333, 0.0724], ["N", 0.5, 0.0, 0.0724], ["N", 0.6667, 0.3333, 0.0724], ["N", 0.8333, 0.6667, 0.0724], ["N", 0.8333, 0.1667, 0.0724], ["Ga", 0.0, 0.5, 0.1162], ["Ga", 0.1667, 0.8333, 0.1162], ["Ga", 0.0, 0.0, 0.1162], ["Ga", 0.1667, 0.3333, 0.1162], ["Ga", 0.3333, 0.6667, 0.1162], ["Ga", 0.3333, 0.1667, 0.1162], ["Ga", 0.5, 0.5, 0.1162], ["Ga", 0.6667, 0.8333, 0.1162], ["Ga", 0.5, 0.0, 0.1162], ["Ga", 0.6667, 0.3333, 0.1162], ["Ga", 0.8333, 0.6667, 0.1162], ["Ga", 0.8333, 0.1667, 0.1162], ["N", 0.1667, 0.6667, 0.1305], ["N", 0.3333, 1.0, 0.1305], ["N", 0.1667, 0.1667, 0.1305], ["N", 0.3333, 0.5, 0.1305], ["N", 0.5, 0.8333, 0.1305], ["N", 0.5, 0.3333, 0.1305], ["N", 0.6667, 0.6667, 0.1305], ["N", 0.8333, 1.0, 0.1305], ["N", 0.6667, 0.1667, 0.1305], ["N", 0.8333, 0.5, 0.1305], ["N", 0.0, 0.8333, 0.1305], ["N", 1.0, 0.3333, 0.1305], ["Ga", 0.1667, 0.6667, 0.1743], ["Ga", 0.3333, 1.0, 0.1743], ["Ga", 0.1667, 0.1667, 0.1743], ["Ga", 0.3333, 0.5, 0.1743], ["Ga", 0.5, 0.8333, 0.1743], ["Ga", 0.5, 0.3333, 0.1743], ["Ga", 0.6667, 0.6667, 0.1743], ["Ga", 0.8333, 1.0, 0.1743], ["Ga", 0.6667, 0.1667, 0.1743], ["Ga", 0.8333, 0.5, 0.1743], ["Ga", 0.0, 0.8333, 0.1743], ["Ga", 1.0, 0.3333, 0.1743], ["N", 0.0, 0.5, 0.1886], ["N", 0.1667, 0.8333, 0.1886], ["N", 0.0, 0.0, 0.1886], ["N", 0.1667, 0.3333, 0.1886], ["N", 0.3333, 0.6667, 0.1886], ["N", 0.3333, 0.1667, 0.1886], ["N", 0.5, 0.5, 0.1886], ["N", 0.6667, 0.8333, 0.1886], ["N", 0.5, 0.0, 0.1886], ["N", 0.6667, 0.3333, 0.1886], ["N", 0.8333, 0.6667, 0.1886], ["N", 0.8333, 0.1667, 0.1886], ["Ga", 0.0, 0.5, 0.2324], ["Ga", 0.1667, 0.8333, 0.2324], ["Ga", 0.0, 0.0, 0.2324], ["Ga", 0.1667, 0.3333, 0.2324], ["Ga", 0.3333, 0.6667, 0.2324], ["Ga", 0.3333, 0.1667, 0.2324], ["Ga", 0.5, 0.5, 0.2324], ["Ga", 0.6667, 0.8333, 0.2324], ["Ga", 0.5, 0.0, 0.2324], ["Ga", 0.6667, 0.3333, 0.2324], ["Ga", 0.8333, 0.6667, 0.2324], ["Ga", 0.8333, 0.1667, 0.2324], ["N", 0.1667, 0.6667, 0.2467], ["N", 0.3333, 1.0, 0.2467], ["N", 0.1667, 0.1667, 0.2467], ["N", 0.3333, 0.5, 0.2467], ["N", 0.5, 0.8333, 0.2467], ["N", 0.5, 0.3333, 0.2467], ["N", 0.6667, 0.6667, 0.2467], ["N", 0.8333, 1.0, 0.2467], ["N", 0.6667, 0.1667, 0.2467], ["N", 0.8333, 0.5, 0.2467], ["N", 0.0, 0.8333, 0.2467], ["N", 1.0, 0.3333, 0.2467], ["H", 0.3333, 1.0, 0.2695], ["H", 0.1667, 0.1667, 0.2695], ["H", 0.3333, 0.5, 0.2695], ["H", 0.5, 0.8333, 0.2695], ["H", 0.6667, 0.6667, 0.2695], ["H", 0.6667, 0.1667, 0.2695], ["H", 0.8333, 0.5, 0.2695], ["H", 0.0, 0.8333, 0.2695], ["H", 1.0, 0.3333, 0.2695], ["O", 0.4014, 0.2251, 0.8514], ["O", 0.9332, 0.7154, 0.8507], ["Sm", 0.2466, 0.7352, 0.7011], ["O", 0.4038, 0.5826, 0.9112], ["Sm", 0.9859, 0.5729, 0.764], ["O", 0.1386, 0.306, 0.7814], ["O", 0.6748, 0.3038, 0.9599], ["O", 0.475, 0.2621, 0.7282], ["O", 0.7155, 0.5867, 0.7241], ["O", 0.2526, 0.1145, 0.7689], ["O", 0.9124, 0.9596, 0.8949], ["Hf", 0.2654, 0.4896, 0.7567], ["O", 0.6603, 0.7845, 0.7795], ["O", 0.2072, 0.2761, 0.8983], ["Sm", 0.0058, 0.1484, 0.9305], ["Sm", 0.5869, 0.4457, 0.7621], ["O", 0.8958, 0.1707, 0.728], ["Sm", 0.3161, 0.0086, 0.9329], ["O", 0.5045, 0.5086, 0.6695], ["Hf", 0.4043, 0.0818, 0.7565], ["O", 0.5826, 0.0855, 0.7301], ["O", 0.8413, 0.6483, 0.783], ["Hf", 0.5568, 0.8701, 0.7591], ["O", 0.0651, 0.9865, 0.8424], ["O", 0.0093, 0.6972, 0.7206], ["O", 0.349, 0.163, 0.6696], ["Hf", 0.7678, 0.2165, 0.7492], ["O", 0.4209, 0.758, 0.7273], ["O", 0.1953, 0.0107, 0.894], ["Hf", 0.1133, 0.6493, 0.9328], ["O", 0.2789, 0.8637, 0.8423], ["Hf", 0.4282, 0.899, 0.8703], ["Sm", 0.7668, 0.9817, 0.8655], ["Hf", 0.829, 0.5348, 0.6957], ["O", 0.5894, 0.2363, 0.7817], ["O", 0.181, 0.2989, 0.7278], ["Hf", 0.0457, 0.3535, 0.815], ["O", 0.1711, 0.8288, 0.9588], ["Sm", 0.7454, 0.5056, 0.9356], ["Hf", 0.9792, 0.8136, 0.8125], ["O", 0.292, 0.6639, 0.9587], ["Sm", 0.3764, 0.3866, 0.9344], ["O", 0.3047, 0.7962, 0.9073], ["O", 0.7273, 0.3326, 0.8482], ["Hf", 0.687, 0.1631, 0.9329], ["O", 0.3501, 0.188, 0.9579], ["O", 0.1802, 0.321, 0.8418], ["Sm", 0.08, 0.8949, 0.6918], ["Hf", 0.5014, 0.1418, 0.6917], ["Hf", 0.6936, 0.1864, 0.8146], ["O", 0.5054, 0.0996, 0.8982], ["O", 0.8751, 0.3353, 0.7881], ["Hf", 0.0021, 0.8502, 0.8842], ["O", 0.5903, 0.025, 0.8426], ["O", 0.1851, 0.3377, 0.6682], ["O", 0.9878, 0.5028, 0.6723], ["Sm", 0.2446, 0.4983, 0.8757], ["O", 0.0674, 0.4782, 0.905], ["O", 0.5738, 0.5053, 0.9621], ["Hf", 0.0896, 0.1267, 0.7581], ["O", 0.9841, 0.982, 0.7238], ["O", 0.1452, 0.5315, 0.7307], ["O", 0.5117, 0.0005, 0.9551], ["O", 0.0063, 0.9996, 0.9586], ["Sm", 0.3522, 0.3375, 0.6968], ["O", 0.9603, 0.531, 0.9612], ["Hf", 0.4698, 0.7638, 0.9316], ["O", 0.9918, 0.0035, 0.6669], ["O", 0.4376, 0.5091, 0.736], ["O", 0.5112, 0.0051, 0.6673], ["O", 0.8742, 0.2056, 0.8395], ["Hf", 0.8425, 0.0083, 0.693], ["O", 0.3931, 0.7021, 0.8445], ["O", 0.8583, 0.1712, 0.6697], ["O", 0.8388, 0.1747, 0.8997], ["Hf", 0.2092, 0.1668, 0.8613], ["O", 0.9645, 0.6907, 0.9138], ["Hf", 0.2808, 0.7545, 0.8073], ["O", 0.8726, 0.6962, 0.6689], ["O", 0.1904, 0.8286, 0.6648], ["O", 0.5153, 0.4984, 0.8024], ["O", 0.7552, 0.3508, 0.9059], ["O", 0.6926, 0.8558, 0.6673], ["Sm", 0.5339, 0.6892, 0.6962], ["O", 0.1149, 0.7699, 0.792], ["O", 0.5828, 0.8914, 0.8967], ["O", 0.8311, 0.4066, 0.7312], ["Sm", 0.0365, 0.3526, 0.6962], ["O", 0.6668, 0.3366, 0.6735], ["O", 0.06, 0.4805, 0.8483], ["Sm", 0.8217, 0.7918, 0.75], ["O", 0.1495, 0.5456, 0.7915], ["O", 0.4066, 0.687, 0.7843], ["Hf", 0.5498, 0.679, 0.8156], ["O", 0.6138, 0.7927, 0.96], ["O", 0.174, 0.3252, 0.958], ["Hf", 0.8974, 0.3537, 0.8764], ["O", 0.6986, 0.8767, 0.7253], ["O", 0.5564, 0.4141, 0.9042], ["O", 0.7126, 0.7968, 0.8405], ["O", 0.3496, 0.6658, 0.6698], ["O", 0.4077, 0.9204, 0.7795], ["O", 0.8291, 0.1543, 0.9586], ["Hf", 0.5663, 0.2839, 0.8766], ["O", 0.9642, 0.9538, 0.7833], ["O", 0.7029, 0.0611, 0.7813], ["O", 0.311, 0.9758, 0.7179]]}, "structure_after_r2scan": {"lattice_angstrom": [[9.567, 5.524, 0.0], [-9.567, 5.524, 0.0], [0.0, 0.0, 44.709]], "sites_fractional": [["Ga", 0.9982, 0.5081, 0.6292], ["Ga", 0.1695, 0.8342, 0.6236], ["Ga", 0.9978, 0.0055, 0.625], ["Ga", 0.1689, 0.3368, 0.6268], ["Ga", 0.3345, 0.6662, 0.6284], ["Ga", 0.3329, 0.1655, 0.6269], ["Ga", 0.5001, 0.5021, 0.6276], ["Ga", 0.6693, 0.8391, 0.6259], ["Ga", 0.4996, 0.9987, 0.6267], ["Ga", 0.6667, 0.3367, 0.6292], ["Ga", 0.836, 0.6759, 0.6268], ["Ga", 0.8337, 0.1714, 0.6269], ["N", 0.1673, 0.6642, 0.6127], ["N", 0.3363, 0.0033, 0.6118], ["N", 0.1689, 0.1695, 0.6127], ["N", 0.3351, 0.5023, 0.6126], ["N", 0.4994, 0.8332, 0.6129], ["N", 0.5003, 0.3343, 0.6138], ["N", 0.6668, 0.67, 0.6131], ["N", 0.8328, 0.0061, 0.6115], ["N", 0.6668, 0.1709, 0.6137], ["N", 0.8311, 0.5037, 0.614], ["N", 0.0023, 0.8395, 0.612], ["N", 0.0007, 0.3404, 0.6141], ["Ga", 0.1668, 0.6649, 0.5694], ["Ga", 0.3344, 0.0011, 0.5688], ["Ga", 0.1676, 0.1674, 0.5693], ["Ga", 0.3338, 0.5007, 0.5696], ["Ga", 0.4993, 0.8329, 0.5695], ["Ga", 0.5004, 0.3336, 0.57], ["Ga", 0.6664, 0.6667, 0.5695], ["Ga", 0.833, 0.0009, 0.5686], ["Ga", 0.6667, 0.1676, 0.5699], ["Ga", 0.833, 0.5, 0.57], ["Ga", 0.9999, 0.8339, 0.5688], ["Ga", 0.0002, 0.3348, 0.5701], ["N", 0.0, 0.5, 0.5552], ["N", 0.1667, 0.8333, 0.5552], ["N", 0.0, 0.0, 0.5552], ["N", 0.1667, 0.3333, 0.5552], ["N", 0.3333, 0.6667, 0.5552], ["N", 0.3333, 0.1667, 0.5552], ["N", 0.5, 0.5, 0.5552], ["N", 0.6667, 0.8333, 0.5552], ["N", 0.5, 0.0, 0.5552], ["N", 0.6667, 0.3333, 0.5552], ["N", 0.8333, 0.6667, 0.5552], ["N", 0.8333, 0.1667, 0.5552], ["Ga", 0.0, 0.5, 0.5114], ["Ga", 0.1667, 0.8333, 0.5114], ["Ga", 0.0, 0.0, 0.5114], ["Ga", 0.1667, 0.3333, 0.5114], ["Ga", 0.3333, 0.6667, 0.5114], ["Ga", 0.3333, 0.1667, 0.5114], ["Ga", 0.5, 0.5, 0.5114], ["Ga", 0.6667, 0.8333, 0.5114], ["Ga", 0.5, 0.0, 0.5114], ["Ga", 0.6667, 0.3333, 0.5114], ["Ga", 0.8333, 0.6667, 0.5114], ["Ga", 0.8333, 0.1667, 0.5114], ["N", 0.1667, 0.6667, 0.4971], ["N", 0.3333, 1.0, 0.4971], ["N", 0.1667, 0.1667, 0.4971], ["N", 0.3333, 0.5, 0.4971], ["N", 0.5, 0.8333, 0.4971], ["N", 0.5, 0.3333, 0.4971], ["N", 0.6667, 0.6667, 0.4971], ["N", 0.8333, 1.0, 0.4971], ["N", 0.6667, 0.1667, 0.4971], ["N", 0.8333, 0.5, 0.4971], ["N", 0.0, 0.8333, 0.4971], ["N", 1.0, 0.3333, 0.4971], ["Ga", 0.1667, 0.6667, 0.4533], ["Ga", 0.3333, 1.0, 0.4533], ["Ga", 0.1667, 0.1667, 0.4533], ["Ga", 0.3333, 0.5, 0.4533], ["Ga", 0.5, 0.8333, 0.4533], ["Ga", 0.5, 0.3333, 0.4533], ["Ga", 0.6667, 0.6667, 0.4533], ["Ga", 0.8333, 1.0, 0.4533], ["Ga", 0.6667, 0.1667, 0.4533], ["Ga", 0.8333, 0.5, 0.4533], ["Ga", 0.0, 0.8333, 0.4533], ["Ga", 1.0, 0.3333, 0.4533], ["N", 0.0, 0.5, 0.439], ["N", 0.1667, 0.8333, 0.439], ["N", 0.0, 0.0, 0.439], ["N", 0.1667, 0.3333, 0.439], ["N", 0.3333, 0.6667, 0.439], ["N", 0.3333, 0.1667, 0.439], ["N", 0.5, 0.5, 0.439], ["N", 0.6667, 0.8333, 0.439], ["N", 0.5, 0.0, 0.439], ["N", 0.6667, 0.3333, 0.439], ["N", 0.8333, 0.6667, 0.439], ["N", 0.8333, 0.1667, 0.439], ["Ga", 0.0, 0.5, 0.3952], ["Ga", 0.1667, 0.8333, 0.3952], ["Ga", 0.0, 0.0, 0.3952], ["Ga", 0.1667, 0.3333, 0.3952], ["Ga", 0.3333, 0.6667, 0.3952], ["Ga", 0.3333, 0.1667, 0.3952], ["Ga", 0.5, 0.5, 0.3952], ["Ga", 0.6667, 0.8333, 0.3952], ["Ga", 0.5, 0.0, 0.3952], ["Ga", 0.6667, 0.3333, 0.3952], ["Ga", 0.8333, 0.6667, 0.3952], ["Ga", 0.8333, 0.1667, 0.3952], ["N", 0.1667, 0.6667, 0.3809], ["N", 0.3333, 1.0, 0.3809], ["N", 0.1667, 0.1667, 0.3809], ["N", 0.3333, 0.5, 0.3809], ["N", 0.5, 0.8333, 0.3809], ["N", 0.5, 0.3333, 0.3809], ["N", 0.6667, 0.6667, 0.3809], ["N", 0.8333, 1.0, 0.3809], ["N", 0.6667, 0.1667, 0.3809], ["N", 0.8333, 0.5, 0.3809], ["N", 0.0, 0.8333, 0.3809], ["N", 1.0, 0.3333, 0.3809], ["H", 0.3333, 1.0, 0.3581], ["H", 0.1667, 0.1667, 0.3581], ["H", 0.3333, 0.5, 0.3581], ["H", 0.5, 0.8333, 0.3581], ["H", 0.6667, 0.6667, 0.3581], ["H", 0.6667, 0.1667, 0.3581], ["H", 0.8333, 0.5, 0.3581], ["H", 0.0, 0.8333, 0.3581], ["H", 1.0, 0.3333, 0.3581], ["Ga", 0.9942, 0.497, 0.0005], ["Ga", 0.1667, 0.8282, 0.0005], ["Ga", 0.0032, 0.9976, 0.9989], ["Ga", 0.1674, 0.3312, 0.9993], ["Ga", 0.3283, 0.662, 0.0002], ["Ga", 0.3322, 0.1696, 0.0], ["Ga", 0.515, 0.5018, 0.0018], ["Ga", 0.6646, 0.8315, 0.0001], ["Ga", 0.5004, 0.9954, 0.9984], ["Ga", 0.6587, 0.3193, 0.9995], ["Ga", 0.8326, 0.6651, 0.0091], ["Ga", 0.8328, 0.1617, 0.9995], ["N", 0.1623, 0.6607, 0.0154], ["N", 0.3345, 0.9996, 0.0129], ["N", 0.166, 0.1654, 0.0152], ["N", 0.3402, 0.4992, 0.0131], ["N", 0.4956, 0.8299, 0.0144], ["N", 0.5012, 0.3289, 0.0156], ["N", 0.67, 0.6715, 0.0169], ["N", 0.8342, 0.9963, 0.0138], ["N", 0.6657, 0.1586, 0.0145], ["N", 0.8243, 0.4921, 0.0148], ["N", 0.0022, 0.8306, 0.0151], ["N", 0.9986, 0.3318, 0.0135], ["Ga", 0.1664, 0.6661, 0.0583], ["Ga", 0.3346, 0.0008, 0.0572], ["Ga", 0.167, 0.1669, 0.058], ["Ga", 0.3339, 0.4998, 0.0573], ["Ga", 0.4991, 0.8334, 0.0577], ["Ga", 0.5, 0.3321, 0.0584], ["Ga", 0.6653, 0.6677, 0.0599], ["Ga", 0.8336, 0.9996, 0.0574], ["Ga", 0.6663, 0.1649, 0.0578], ["Ga", 0.8319, 0.4967, 0.0589], ["Ga", 0.0025, 0.8357, 0.0589], ["Ga", 0.9999, 0.3326, 0.0575], ["N", 0.0, 0.5, 0.0724], ["N", 0.1667, 0.8333, 0.0724], ["N", 0.0, 0.0, 0.0724], ["N", 0.1667, 0.3333, 0.0724], ["N", 0.3333, 0.6667, 0.0724], ["N", 0.3333, 0.1667, 0.0724], ["N", 0.5, 0.5, 0.0724], ["N", 0.6667, 0.8333, 0.0724], ["N", 0.5, 0.0, 0.0724], ["N", 0.6667, 0.3333, 0.0724], ["N", 0.8333, 0.6667, 0.0724], ["N", 0.8333, 0.1667, 0.0724], ["Ga", 0.0, 0.5, 0.1162], ["Ga", 0.1667, 0.8333, 0.1162], ["Ga", 0.0, 0.0, 0.1162], ["Ga", 0.1667, 0.3333, 0.1162], ["Ga", 0.3333, 0.6667, 0.1162], ["Ga", 0.3333, 0.1667, 0.1162], ["Ga", 0.5, 0.5, 0.1162], ["Ga", 0.6667, 0.8333, 0.1162], ["Ga", 0.5, 0.0, 0.1162], ["Ga", 0.6667, 0.3333, 0.1162], ["Ga", 0.8333, 0.6667, 0.1162], ["Ga", 0.8333, 0.1667, 0.1162], ["N", 0.1667, 0.6667, 0.1305], ["N", 0.3333, 1.0, 0.1305], ["N", 0.1667, 0.1667, 0.1305], ["N", 0.3333, 0.5, 0.1305], ["N", 0.5, 0.8333, 0.1305], ["N", 0.5, 0.3333, 0.1305], ["N", 0.6667, 0.6667, 0.1305], ["N", 0.8333, 1.0, 0.1305], ["N", 0.6667, 0.1667, 0.1305], ["N", 0.8333, 0.5, 0.1305], ["N", 0.0, 0.8333, 0.1305], ["N", 1.0, 0.3333, 0.1305], ["Ga", 0.1667, 0.6667, 0.1743], ["Ga", 0.3333, 1.0, 0.1743], ["Ga", 0.1667, 0.1667, 0.1743], ["Ga", 0.3333, 0.5, 0.1743], ["Ga", 0.5, 0.8333, 0.1743], ["Ga", 0.5, 0.3333, 0.1743], ["Ga", 0.6667, 0.6667, 0.1743], ["Ga", 0.8333, 1.0, 0.1743], ["Ga", 0.6667, 0.1667, 0.1743], ["Ga", 0.8333, 0.5, 0.1743], ["Ga", 0.0, 0.8333, 0.1743], ["Ga", 1.0, 0.3333, 0.1743], ["N", 0.0, 0.5, 0.1886], ["N", 0.1667, 0.8333, 0.1886], ["N", 0.0, 0.0, 0.1886], ["N", 0.1667, 0.3333, 0.1886], ["N", 0.3333, 0.6667, 0.1886], ["N", 0.3333, 0.1667, 0.1886], ["N", 0.5, 0.5, 0.1886], ["N", 0.6667, 0.8333, 0.1886], ["N", 0.5, 0.0, 0.1886], ["N", 0.6667, 0.3333, 0.1886], ["N", 0.8333, 0.6667, 0.1886], ["N", 0.8333, 0.1667, 0.1886], ["Ga", 0.0, 0.5, 0.2324], ["Ga", 0.1667, 0.8333, 0.2324], ["Ga", 0.0, 0.0, 0.2324], ["Ga", 0.1667, 0.3333, 0.2324], ["Ga", 0.3333, 0.6667, 0.2324], ["Ga", 0.3333, 0.1667, 0.2324], ["Ga", 0.5, 0.5, 0.2324], ["Ga", 0.6667, 0.8333, 0.2324], ["Ga", 0.5, 0.0, 0.2324], ["Ga", 0.6667, 0.3333, 0.2324], ["Ga", 0.8333, 0.6667, 0.2324], ["Ga", 0.8333, 0.1667, 0.2324], ["N", 0.1667, 0.6667, 0.2467], ["N", 0.3333, 1.0, 0.2467], ["N", 0.1667, 0.1667, 0.2467], ["N", 0.3333, 0.5, 0.2467], ["N", 0.5, 0.8333, 0.2467], ["N", 0.5, 0.3333, 0.2467], ["N", 0.6667, 0.6667, 0.2467], ["N", 0.8333, 1.0, 0.2467], ["N", 0.6667, 0.1667, 0.2467], ["N", 0.8333, 0.5, 0.2467], ["N", 0.0, 0.8333, 0.2467], ["N", 1.0, 0.3333, 0.2467], ["H", 0.3333, 1.0, 0.2695], ["H", 0.1667, 0.1667, 0.2695], ["H", 0.3333, 0.5, 0.2695], ["H", 0.5, 0.8333, 0.2695], ["H", 0.6667, 0.6667, 0.2695], ["H", 0.6667, 0.1667, 0.2695], ["H", 0.8333, 0.5, 0.2695], ["H", 0.0, 0.8333, 0.2695], ["H", 1.0, 0.3333, 0.2695], ["O", 0.3948, 0.2231, 0.8513], ["O", 0.9451, 0.7272, 0.8519], ["Sm", 0.2442, 0.7442, 0.7007], ["O", 0.4239, 0.6008, 0.912], ["Sm", 0.9719, 0.5816, 0.7655], ["O", 0.1437, 0.3289, 0.7819], ["O", 0.6699, 0.2884, 0.9589], ["O", 0.4798, 0.2689, 0.7267], ["O", 0.6969, 0.5967, 0.7216], ["O", 0.2492, 0.1385, 0.7643], ["O", 0.8833, 0.9256, 0.9], ["Hf", 0.2608, 0.5121, 0.7556], ["O", 0.6451, 0.7781, 0.7767], ["O", 0.2142, 0.2853, 0.8978], ["Sm", 0.0106, 0.1448, 0.9313], ["Sm", 0.5826, 0.4593, 0.7642], ["O", 0.8817, 0.1812, 0.7275], ["Sm", 0.3118, 0.012, 0.9337], ["O", 0.4965, 0.5017, 0.6686], ["Hf", 0.3991, 0.0964, 0.7555], ["O", 0.5734, 0.0865, 0.7295], ["O", 0.8147, 0.65, 0.7842], ["Hf", 0.5486, 0.8763, 0.7596], ["O", 0.0263, 0.0008, 0.8463], ["O", 0.9869, 0.7118, 0.7212], ["O", 0.3353, 0.1539, 0.6695], ["Hf", 0.7548, 0.225, 0.7494], ["O", 0.4039, 0.7346, 0.7312], ["O", 0.1851, 0.0191, 0.8941], ["Hf", 0.1225, 0.6468, 0.9336], ["O", 0.289, 0.8725, 0.8439], ["Hf", 0.4402, 0.8971, 0.8708], ["Sm", 0.7899, 0.9908, 0.8638], ["Hf", 0.8204, 0.5481, 0.6955], ["O", 0.5853, 0.2392, 0.7816], ["O", 0.1687, 0.3238, 0.728], ["Hf", 0.0474, 0.3707, 0.8149], ["O", 0.174, 0.8218, 0.9597], ["Sm", 0.7544, 0.5032, 0.936], ["Hf", 0.9296, 0.8177, 0.816], ["O", 0.3, 0.6627, 0.9593], ["Sm", 0.3851, 0.4004, 0.9358], ["O", 0.3084, 0.7894, 0.9068], ["O", 0.7231, 0.3349, 0.8477], ["Hf", 0.6841, 0.146, 0.9302], ["O", 0.3528, 0.1954, 0.9593], ["O", 0.1757, 0.3276, 0.8417], ["Sm", 0.0932, 0.9246, 0.6918], ["Hf", 0.5014, 0.1486, 0.6909], ["Hf", 0.6938, 0.1906, 0.815], ["O", 0.4988, 0.0993, 0.8977], ["O", 0.8715, 0.3413, 0.7877], ["Hf", 0.9989, 0.8484, 0.8873], ["O", 0.5995, 0.0258, 0.8425], ["O", 0.1734, 0.3359, 0.6674], ["O", 0.9792, 0.5184, 0.6712], ["Sm", 0.2554, 0.5122, 0.8762], ["O", 0.068, 0.4765, 0.9053], ["O", 0.5864, 0.5087, 0.964], ["Hf", 0.0803, 0.1466, 0.7585], ["O", 0.9831, 0.0094, 0.7233], ["O", 0.128, 0.5455, 0.7313], ["O", 0.5092, 0.9904, 0.9555], ["O", 0.0254, 0.9951, 0.9594], ["Sm", 0.3395, 0.3354, 0.6979], ["O", 0.9672, 0.5236, 0.9611], ["Hf", 0.4814, 0.7778, 0.9336], ["O", 0.9831, 0.0138, 0.666], ["O", 0.4272, 0.5059, 0.7382], ["O", 0.498, 0.0011, 0.6675], ["O", 0.8773, 0.2173, 0.8384], ["Hf", 0.8332, 0.0185, 0.6922], ["O", 0.4318, 0.7201, 0.8513], ["O", 0.8429, 0.1751, 0.6685], ["O", 0.8538, 0.1785, 0.898], ["Hf", 0.2038, 0.1742, 0.8612], ["O", 0.9756, 0.6901, 0.9146], ["Hf", 0.2611, 0.7795, 0.8057], ["O", 0.8531, 0.6979, 0.6675], ["O", 0.1768, 0.8273, 0.6636], ["O", 0.4966, 0.5051, 0.8056], ["O", 0.7506, 0.3375, 0.905], ["O", 0.6883, 0.8615, 0.6669], ["Sm", 0.5361, 0.6859, 0.6973], ["O", 0.0929, 0.7879, 0.7937], ["O", 0.6034, 0.9288, 0.902], ["O", 0.8125, 0.4137, 0.7311], ["Sm", 0.0247, 0.3633, 0.6954], ["O", 0.6598, 0.3365, 0.6722], ["O", 0.061, 0.4946, 0.8484], ["Sm", 0.8257, 0.8051, 0.7478], ["O", 0.1468, 0.5651, 0.7915], ["O", 0.4052, 0.7149, 0.7897], ["Hf", 0.5472, 0.6903, 0.816], ["O", 0.6237, 0.7956, 0.9609], ["O", 0.1723, 0.3282, 0.9589], ["Hf", 0.901, 0.3574, 0.8764], ["O", 0.6905, 0.8904, 0.725], ["O", 0.56, 0.4167, 0.9035], ["O", 0.7429, 0.8022, 0.8332], ["O", 0.3451, 0.6649, 0.6697], ["O", 0.3934, 0.9324, 0.7778], ["O", 0.8256, 0.1456, 0.958], ["Hf", 0.5616, 0.2826, 0.8762], ["O", 0.9617, 0.9749, 0.7838], ["O", 0.6952, 0.0642, 0.7809], ["O", 0.3065, 0.9829, 0.7177]]}, "definitions": "The barrier for holes is the channel's valence edge less the insulator's, and that for electrons is the insulator's conduction edge less the channel's. By our own rule, the glass's valence edge passes over one filled level for every 20 anions, which in oxides usually puts it 0.2 to 0.7 eV under the highest, and with nitrogen can put it further. Its conduction edge passes over up to as many empty levels that are spread over fewer than ten atoms.", "notes_on_the_results": {"known_limit": "Against 12 measured cases on GaN and SiC, ten of this method's conduction edges were within about 0.8 eV, as often high as low. MgO's was about 3 eV too low, and that of an oxide of Al and Ti 1.5 eV too high. So a change in the barrier for electrons between insulators was no better than predicting none. Where our DFT code holds a lanthanide's 4f shell in the core, it uses pslibrary's PAW files with an added f projector. That projector was set by agreement with VASP, so a repeat in VASP isn't wholly independent. "}, "run_times": ["r²SCAN and HSE06 on the channel's crystal in our DFT code (4 atoms): 11 s on 16 vCPUs (Intel Xeon).", "melt, quench and vibrations of the glass with PET-MAD, 6 runs (98 atoms): 1,818 to 1,900 s each on 4 vCPUs (AMD EPYC).", "r²SCAN relaxation of the glass in our DFT code, 6 runs (98 atoms): 141 to 737 s each on 16 vCPUs (AMD EPYC, Intel Xeon).", "levels of the glass in our DFT code, once with HSE06 and twice with dielectric-dependent PBE0, 6 runs (98 atoms): 332 to 904 s each on 16 vCPUs (AMD EPYC, Intel Xeon).", "melt and quench of the insulator on the channel with PET-MAD, 10 runs (275 atoms): 1,096 to 1,987 s each on 16 vCPUs (AMD EPYC).", "r²SCAN relaxation of the stack in our DFT code, 10 runs (365 atoms): 482 to 987 s each on 16 vCPUs (AMD EPYC, Intel Xeon)."]}